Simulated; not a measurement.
{"formula": "CuAlGeS4", "space_group": "I-4", "property": "Pockels effect", "method": {"name": "r²SCAN perturbation theory for χ⁽²⁾, the Raman tensors, the Born charges and the vibrations at Γ, in a clamped cell at 0 K and at low optical frequency", "program": "The DFT code, with our own scripts for combining those by Veithen, Gonze and Ghosez's formula", "known_error": "In our tests on ten bulk crystals with gaps over 1.5 eV in r²SCAN, a main entry was typically 16% from the measured one and 0.6 to 1.3 times it, but three or four times off against films of AlN and GaN, and other entries were rougher."}, "notes": ["r is in Voigt's notation, with x, y and z along a, b and c. Symmetry gives the entries that aren't listed, and all change sign in the inverted crystal.", "Each largest value is over all polarisations of the light and directions of the field. The field's sense, which isn't given, is the one that makes r positive, and its parts' signs follow that.", "A field E changes the refractive index n by −n³rE/2.", "Copper's filled 3d levels lie too high in r²SCAN, which often makes the gap far too narrow, so the electrons' response may be several times too large.", "The remaining notes are on the crystal's structure and ground state.", "r²SCAN puts Cu's and Ag's filled d levels too high, so such a compound's gap is typically 0.6 to 1.1 eV too narrow, and can close."], "values": {"largest_r_pm_per_V": 3.98, "largest_n3r_pm_per_V": 60.7, "largest_n3r_over_the_permittivity_along_the_field_pm_per_V": 7.56, "of_the_largest_r": {"light_polarised": "at θ = 51° from z and φ = −27° from x", "field": "at θ = 63° from z and φ = −29° from x", "electrons_part_pm_per_V": 3.11, "ions_part_pm_per_V": 0.87, "clamped_permittivity_along_the_field": 8.12, "vibrations_that_give_most": [{"frequency_cm-1": 229, "part_pm_per_V": 0.61, "kinetic_energy": "65% on S, 20% on Cu and 11% on Ge"}, {"frequency_cm-1": 429, "part_pm_per_V": 0.38, "kinetic_energy": "59% on Al and 41% on S"}, {"frequency_cm-1": 384, "part_pm_per_V": -0.27, "kinetic_energy": "69% on S and 30% on Ge"}]}, "r_pm_per_V": {"r41": 3.01, "r63": 2.43, "r51": -2.01, "r13": -1.78}, "electrons_parts_pm_per_V": {"r41": 2.0, "r63": 2.13, "r51": -1.8, "r13": -1.92}, "ions_parts_pm_per_V": {"r41": 1.01, "r63": 0.29, "r51": -0.21, "r13": 0.14}, "refractive_indices_for_light_polarised": {"across c": 2.447, "along c": 2.526}}, "structure": {"cell": {"a": 5.338, "c": 10.031}, "sites": [["Cu", "2a", 0, 0, 0], ["Al", "2b", 0, 0, 0.5], ["Ge", "2c", 0, 0.5, 0.25], ["S", "8g", 0.2452, 0.2498, 0.3719]], "relaxed_in": "r²SCAN", "starting_structure": "a calculated one, made by putting other elements into a structure from the Materials Project or the Crystallography Open Database and relaxing it with the learned potential PET-OMat"}, "ground_state": {"method": "r²SCAN", "program": "dft", "energy_above_hull_meV_per_atom": 0, "magnetic_order": "none"}, "notes_on_the_results": {"notes": ["The electrons' response keeps r²SCAN's own gap, which is about 2.1 eV on its k-mesh, though a mesh can miss the band edges. The cell is clamped, as above its acoustic resonances, so the part that a piezoelectric strain adds is left out.", "The product n³r is largest for about the same light and field as r.", "The ratio of n³r to the clamped permittivity along the field is largest for about the same light and field as n³r. That permittivity is 7.97."]}, "run_times": {"this_property": ["r²SCAN DFPT Raman tensors and χ⁽²⁾ with their ground state (7 atoms, 5×5×5 k-mesh, 7×7×7 k-mesh for the density and further k-points of its own for the field's response): 63 s on 16 vCPUs (AMD EPYC).", "r²SCAN DFPT Γ-point phonons, permittivity and Born charges with their ground state (7 atoms, 5×5×5 k-mesh, further k-points of its own for the field's response): 20 s on 16 vCPUs (AMD EPYC).", "Together these used 22 vCPU-minutes."]}}